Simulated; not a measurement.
{"formula": "Li8YO6", "space_group": "R-3", "property": "band gap", "method": {"name": "HSE06, without phonons or spin–orbit coupling", "program": "dft", "known_error": "In our tests HSE06 and r²SCAN disagreed on which magnets are half-metals, as on Co₂MnSi and Co₂FeSi, and we have no test of one spin's gap against measurement."}, "notes": ["HSE06 exaggerates a metal's splitting of the spins, and can make a half-metal of one that really has no such gap, or no moments.", "The calculation keeps the crystal's symmetry, so it could miss a gap that needs orbitals or charges to order, or atoms to pair."], "caution": "The crystal's structure or ground state is in some doubt; see the notes after the results.", "values": {"band_gap_eV": 0.0, "gap_of_one_spin_eV": 7.26, "sizes_of_the_largest_moments_within_atomic_spheres_μB": {"O": 0.16}}, "structure": {"cell": {"a": 5.554, "c": 15.957}, "sites": [["Li", "6c", 0, 0, 0.3543], ["Li", "18f", 0.0162, 0.3126, 0.2103], ["Y", "3a", 0, 0, 0], ["O", "18f", 0.0041, 0.3536, 0.7526]], "relaxed_in": "r²SCAN", "starting_structure": "a calculated one from the Open Quantum Materials Database"}, "ground_state": {"method": "r²SCAN", "program": "dft", "energy_above_hull_meV_per_atom": 85, "band_gap_eV": 0.0, "magnetic_order": "ferromagnetic"}, "notes_on_the_results": {"notes": ["It is a half-metal in HSE06: the majority spin has a gap of 7.26 eV, with the Fermi level about 0.4 eV above the gap's lower edge.", "In r²SCAN it is a half-metal too.", "The remaining notes are on the crystal's structure and ground state.", "DFT often gives a metal weak moments that the real one lacks, so this one's may not be real.", "The ground state's Fermi level lies about 0.3 eV below a gap of about 6.0 eV, with 1 hole between them for every 15 atoms. The crystal's carriers and moments are those of holes in its anions' p bands. A functional without exact exchange spreads such holes too far, and so can a hybrid on the same symmetric structure. A real crystal would probably trap them, on single anions or in bonds between two, and not be a magnetic metal."]}, "run_times": {"this_property": ["HSE06 single point with band energies (15 atoms, 100 k-points, bands at 7 k-points, spin-polarised): 95 s on 16 vCPUs (Intel Xeon)."]}}